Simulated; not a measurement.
{"formula": "Ca8Ag2Au", "space_group": "C2/m", "property": "Bader charges", "method": {"name": "r²SCAN, with Bader's analysis of the density", "program": "our DFT code", "known_error": "In our tests on over 100 crystals, our DFT code's and VASP's mean charges of an element differed by 0.01 e in the median, and by about 0.3 e at most, in perchlorates, where our DFT code's match a calculation with all the electrons."}, "notes": ["Sites are numbered by element in the order of the structure's list, and are given only where an element's atoms differ by 0.05 e or more.", "A Bader charge is not an oxidation state: in a salt it's usually smaller, and in an alloy it also counts how the atoms share the space.", "Our own script averages the atoms' charges, and gives any maximum of the density on a bond between two like atoms of a non-metal or metalloid to those atoms.", "Electrons between the atoms, as in an electride, count as an atom's unless the density has a maximum there.", "The values leave out spin–orbit coupling."], "values": {"mean_charges_e": {"Ca": 0.93, "Ag": -2.59, "Au": -2.27}, "charges_of_unlike_sites_e": {"Ca1": 0.5, "Ca2": 1.29, "Ca3": 0.79, "Ca4": 1.14}, "mean_basin_volumes_Å3": {"Ca": 25.8, "Ag": 59.4, "Au": 52.4}}, "structure": {"cell": {"a": 19.044, "b": 4.153, "c": 9.627, "beta": 97.54}, "sites": [["Ca", "4i", 0.0979, 0, 0.5556], ["Ca", "4i", 0.1576, 0, 0.9857], ["Ca", "4i", 0.2884, 0, 0.6688], ["Ca", "4i", 0.5065, 0, 0.2113], ["Ag", "4i", 0.318, 0, 0.2465], ["Au", "2a", 0, 0, 0]], "relaxed_in": "r²SCAN", "starting_structure": "a calculated one from the Alexandria database"}, "ground_state": {"method": "r²SCAN", "program": "our DFT code", "energy_above_hull_meV_per_atom": 55, "magnetic_order": "none"}, "run_times": {"this_property": ["Our DFT code, r²SCAN single point with Bader charges (11 atoms, 240 k-points): 15 s on 16 vCPUs (AMD EPYC)."]}}